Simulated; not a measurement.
{"formula": "C11H14N4O9", "space_group": "P2_1", "property": "orbital make-up of the electronic states", "method": {"name": "r²SCAN+rVV10, with Löwdin's projections of the states", "program": "our DFT code", "known_error": "In our tests on 61 crystals, our DFT code and VASP agreed within 0.05 eV on a centre and 1 point on a share nine times in ten, but another choice of orbitals often changes a share by 10 to 60% of itself, and typically moves a centre by 0.1 eV, or by 0.3 for an early metal's d and 0.7 for a metal's p."}, "notes": ["Our DFT code projects the states on free atoms' orbitals, made orthogonal by Löwdin's method, and our own script averages over energy, so counts and shares are approximate.", "A shell's centre is the mean energy of the middle 80% of its filled states, over all its element's atoms, and its marks are the means around their 10% and 90% points. Its count includes its share of the bonds, so a formally empty shell has one too.", "Energies are from the valence-band top, and states are counted down to −12 eV. A shell may have gaps between its marks, so its centre is a mean and needn't be a level. Weight in a distant band can pull a mark far out, and the centre too.", "The shares of the highest filled and the lowest empty state are means over any states that are degenerate with them. Those within 0.3 eV can differ, since a flatter band nearby can outweigh that state.", "The rest of the states lies in shells that aren't named, such as most elements' outer s, or in no orbital, as between the atoms.", "The remaining notes are on the crystal's structure and ground state.", "In a crystal of molecules, the gap in r²SCAN+rVV10 was typically 35 to 45% narrower than by G₀W₀ in our tests."], "caution": "Some of these results are doubtful; see the notes after them.", "values": {"filled_shells": {"C 2p": {"electrons_per_atom": 2.6, "centre_eV": -4.8, "lower_mark_eV": -9.1, "upper_mark_eV": -1.4}, "H 1s": {"electrons_per_atom": 0.6, "centre_eV": -5.52, "lower_mark_eV": -10.4, "upper_mark_eV": -2.2}, "O 2p": {"electrons_per_atom": 4.5, "centre_eV": -3.5, "lower_mark_eV": -8.2, "upper_mark_eV": -0.9}, "N 2p": {"electrons_per_atom": 2.4, "centre_eV": -7.53, "lower_mark_eV": -9.0, "upper_mark_eV": -5.2}}, "shares_within_0.3_eV_of_the_valence_band_top_percent": {"C 2p": 52, "O 2p": 45, "N 2p": 2, "the rest": 1}, "shares_within_0.3_eV_of_the_conduction_band_bottom_percent": {"O 2p": 44, "C 2p": 27, "N 2p": 26, "the rest": 3}, "shares_of_the_highest_filled_state_percent": {"C 2p": 53, "O 2p": 45, "N 2p": 1, "the rest": 1}, "shares_of_the_lowest_empty_state_percent": {"O 2p": 42, "C 2p": 31, "N 2p": 25, "the rest": 3}}, "structure": {"cell": {"a": 9.526, "b": 6.018, "c": 12.793, "beta": 110.65}, "sites": [["C", "2a", 0.0666, 0, 0.3057], ["C", "2a", 0.1237, 0.2053, 0.4858], ["C", "2a", 0.1861, 0.0482, 0.419], ["C", "2a", 0.207, 0.2309, 0.9436], ["C", "2a", 0.2261, 0.3122, 0.0482], ["C", "2a", 0.2464, 0.8356, 0.4878], ["C", "2a", 0.2765, 0.0334, 0.9331], ["C", "2a", 0.3252, 0.6862, 0.4311], ["C", "2a", 0.3229, 0.2095, 0.1518], ["C", "2a", 0.3662, 0.9184, 0.0267], ["C", "2a", 0.3911, 0.0049, 0.1311], ["H", "2a", -0.0321, 0.9228, 0.3154], ["H", "2a", 0.0497, 0.115, 0.5195], ["H", "2a", 0.032, 0.1566, 0.2609], ["H", "2a", 0.0591, 0.3353, 0.4303], ["H", "2a", 0.1063, 0.8907, 0.2541], ["H", "2a", 0.135, 0.318, 0.8705], ["H", "2a", 0.211, 0.285, 0.5554], ["H", "2a", 0.1549, 0.7448, 0.5009], ["H", "2a", 0.2821, 0.127, 0.4058], ["H", "2a", 0.2779, 0.4695, 0.3097], ["H", "2a", 0.3011, -0.0275, 0.6462], ["H", "2a", 0.4147, 0.7661, 0.6432], ["H", "2a", 0.4332, 0.0125, 0.5891], ["H", "2a", 0.4183, 0.7636, 0.0176], ["O", "2a", 0.1155, 0.5522, 0.1362], ["O", "2a", 0.0953, 0.6263, 0.9661], ["O", "2a", 0.1788, 0.0494, 0.7416], ["O", "2a", 0.232, 0.5567, 0.3567], ["O", "2a", 0.3103, 0.7608, 0.8191], ["O", "2a", 0.3473, 0.2825, 0.2478], ["O", "2a", 0.4372, 0.4675, 0.689], ["O", "2a", 0.4606, 0.6975, 0.4532], ["O", "2a", 0.499, 0.1754, 0.793], ["N", "2a", 0.1407, 0.5102, 0.0507], ["N", "2a", 0.2534, 0.9417, 0.8252], ["N", "2a", 0.3556, 0.8998, 0.5987], ["N", "2a", 0.5092, 0.3763, 0.7775]], "relaxed_in": "r²SCAN+rVV10", "starting_structure": "a measured one from the Crystallography Open Database"}, "ground_state": {"method": "r²SCAN+rVV10", "program": "our DFT code", "energy_above_hull_meV_per_atom": 432, "magnetic_order": "none"}, "notes_on_the_results": {"notes": ["What a shell has below the lowest energy that is counted, as in the 2s bands of N, O and F, is left out, so its count can be short. That limit may run through a band here, so the marks and centres of H 1s may depend on it.", "The remaining notes are on the crystal's structure and ground state.", "The crystal's relaxation moved far from the starting structure.", "Its volume ends 8% smaller than in the measured structure from which it began. The calculation leaves out thermal and zero-point expansion."]}, "run_times": {"this_property": ["Our DFT code, r²SCAN+rVV10 single point with density of states (76 atoms, 36 k-points, 315-point k-mesh for the density of states): 8.7 min on 16 vCPUs (Intel Xeon)."]}}